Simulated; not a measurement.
{"formula": "RbLiAg2Cl4", "space_group": "I222", "property": "spin–orbit splittings at the band edges", "method": {"name": "r²SCAN with spin–orbit coupling", "program": "dft", "known_error": "In our tests on 11 semiconductors with no atom heavier than tellurium, r²SCAN's split-off energies were typically 5% under the measured ones (in Carrier and Wei, arXiv:cond-mat/0403409), while its gaps are usually too narrow, and its spin splittings have had only one test against measurement (Sakano et al., arXiv:1205.3005)."}, "notes": ["The bands, and so the gap, were made self-consistent with spin–orbit coupling, with no atom moved.", "Coordinates of k are in the reciprocal axes of the conventional cell.", "The remaining notes are on the crystal's structure and ground state.", "r²SCAN+rVV10 puts Cu's and Ag's filled d levels too high, so such a compound's gap is typically 1 to 2 eV too narrow, and can close."], "values": {"r²SCAN_gap_without_the_coupling_eV": 2.06, "r²SCAN_gap_with_the_coupling_eV": 2.05, "valence_top_at": "zone-boundary point k = (0, 0, 1)", "conduction_bottom_at": "Γ", "valence_spin_splitting_meV": 0, "valence_spin_splitting_coefficient_α_eV_Å": 0.08, "conduction_spin_splitting_meV": 0, "conduction_spin_splitting_coefficient_α_eV_Å": "under 0.05"}, "structure": {"cell": {"a": 6.816, "b": 7.202, "c": 7.938}, "sites": [["Rb", "2a", 0, 0, 0], ["Li", "2c", 0, 0, 0.5], ["Ag", "4j", 0, 0.5, 0.1846], ["Cl", "8k", 0.2031, 0.194, 0.3388]], "relaxed_in": "r²SCAN+rVV10", "starting_structure": "a calculated one from the Alexandria database"}, "ground_state": {"method": "r²SCAN+rVV10", "program": "dft", "energy_above_hull_meV_per_atom": 22, "magnetic_order": "none"}, "notes_on_the_results": {"notes": ["Without the coupling, neither edge is a threefold level that lies clear of the other bands, so no split-off energy is given.", "Spins at the valence edge: the band's two branches lie within 1 meV of each other. Near the zone-boundary point k = (0, 0, 1) they part by 2αk, with a linear coefficient α of 0.08 eV Å along [0 1 0], under 0.05 along [0 0 1], and next to nothing at right angles to both. The spins turn the opposite way to k as k goes round the point, in Dresselhaus's pattern. Their component along any one axis makes up at most 87% of their squared length, with each direction of k weighted by its splitting squared. Rashba's pattern makes up 0% of the spins' squared length, with the same weights.", "Spins at the conduction edge: the band's two branches lie within 1 meV of each other. Near Γ they have no splitting that is linear in k, or one with a coefficient under 0.05 eV Å. The fit gives about 0.023, which is too small to be resolved here."]}, "run_times": {"this_property": ["r²SCAN single point, 2 runs (8 atoms): 9 s (4×4×4 k-mesh) and 19 s (192 k-points) on 4 vCPUs (Intel Xeon).", "r²SCAN single point with band energies, 2 runs (8 atoms, 4×4×4 k-mesh): 15 s (bands at 15 k-points) and 21 s (bands at 70 k-points) on 4 vCPUs (Intel Xeon).", "r²SCAN+SOC single point with band energies (8 atoms, 4×4×4 k-mesh, with a search for the band edges over many further k-points): 10 s on 16 vCPUs (AMD EPYC).", "Together these used 6.9 vCPU-minutes."]}}